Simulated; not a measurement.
{"formula": "Cs2ThBrCl5", "space_group": "I4mm", "property": "effective masses", "method": {"name": "r²SCAN+rVV10 without spin–orbit coupling or phonons, as the bare bands' conductivity masses, averaged over each edge's carriers at 300 K", "program": "The DFT code and BoltzTraP2 26.3.1"}, "notes": ["A carrier's mass is the harmonic mean over directions.", "The distance to the next band is the least at one k-point, among the states within 0.1 eV of the edge.", "A density-of-states mass gives the effective density of states at 300 K, and can lie under the conductivity mass where a band isn't parabolic.", "Spin–orbit coupling splits a degenerate valence top, and can make the holes' density-of-states mass lighter.", "Values are capped at 50 mₑ. A heavier mass is only rough, and the interpolation's noise can make it far too light.", "In reality an actinide's 5f bands are much changed by spin–orbit coupling and by correlation, which are left out, so the figures for any edge that is made of them are only a rough guide.", "The remaining notes are on the crystal's structure and ground state.", "The gap of a halide in r²SCAN+rVV10 is typically 25 to 35% too narrow, by our tests.", "With spin–orbit coupling a gap in r²SCAN+rVV10 is usually too narrow, so it needn't be nearer the real one than the gap without."], "caution": "Some of these results are doubtful; see the notes after them.", "values": {"electron_mass_mₑ": "over 50", "electron_density_of_states_mass_mₑ": 20, "effective_density_of_conduction_states_at_300_K_per_cm3": 2.2e+21, "conduction_bottom_at": "Γ", "distance_to_the_next_conduction_band_eV": 0.21, "hole_mass_mₑ": 2.3, "hole_masses_by_direction_mₑ": {"in the ab plane": 3.0, "along c": 1.5}, "hole_density_of_states_mass_mₑ": 4.5, "effective_density_of_valence_states_at_300_K_per_cm3": 2.4e+20, "valence_top_at": "Γ", "distance_to_the_next_valence_band_eV": 0.0}, "structure": {"cell": {"a": 7.571, "c": 10.73}, "sites": [["Cs", "4b", 0, 0.5, 0], ["Th", "2a", 0, 0, 0.2489], ["Br", "2a", 0, 0, 0.5137], ["Cl", "2a", 0, 0, -0.0006], ["Cl", "8c", 0.2499, 0.2499, 0.2521]], "relaxed_in": "r²SCAN+rVV10", "starting_structure": "a calculated one from the Alexandria database"}, "ground_state": {"method": "r²SCAN+rVV10", "program": "dft", "energy_above_hull_meV_per_atom": 29, "magnetic_order": "none"}, "notes_on_the_results": {"notes": ["Electrons, whose edge lies at Γ: 100 mₑ in all directions. Their density-of-states mass, with all bands and valleys, is 19.9 mₑ. At the edge's own wavevector, the next band lies 0.26 eV higher. Among the states within 0.1 eV of the edge, that vertical distance falls to about 0.21 eV.", "Two bands meet at the valence top, to within 5 meV.", "The remaining notes are on the crystal's structure and ground state.", "Another structure of this formula, one from our own calculations in space group Ama2, lies 26 meV per atom below the crystal."], "on_the_method": {"known_error": "We have no test on bands as narrow as its electrons', whose masses depend strongly on the functional, and whose real carriers often hop as small polarons."}}, "run_times": {"this_property": ["r²SCAN+rVV10 single point with band energies (9 atoms, 3×3×3 k-mesh, bands at 27 k-points): 10 s on 4 vCPUs (AMD EPYC).", "r²SCAN+rVV10 single point with band energies, 4 runs (9 atoms, 3×3×3 k-mesh): from 9 s (bands at 141 k-points) to 18 s (bands at 148 k-points) on 16 vCPUs, summing to 53 s.", "BoltzTraP2, band interpolation and Boltzmann transport (9 atoms, 12 bands, 292 irreducible k-points): 8 s on 4 vCPUs (AMD EPYC).", "Together these used 15 vCPU-minutes."]}}